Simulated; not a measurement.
{"formula": "CsCd2F6", "space_group": "P-31m", "property": "electric field gradients and quadrupole couplings", "method": {"name": "r²SCAN", "program": "dft", "known_error": "In our tests on 74 crystals, none a known magnet or with a U, 83 quadrupole couplings lay typically 10% from the measured ones, but small ones can be far off, and in four salts with nearly degenerate d orbitals Fe's Mössbauer splittings were mostly 1.6 to 3 times too large."}, "notes": ["The gradients are for atoms at rest. Vzz is the tensor's principal value of largest size. A coupling is the size of eQVzz/h, for the isotope's tabulated quadrupole moment Q (Stone, IAEA, INDC(NDS)-0833, 2021).", "The gradients are those of the magnetic state, whose order, uneven filling of the orbitals or slight distortion can give a site a gradient or an asymmetry that the structure's symmetry forbids. Where it makes a site's atoms differ, the largest is given. An NQR line leaves out the hyperfine field of that order, which would split it.", "The remaining notes are on the crystal's structure and ground state.", "r²SCAN can give a metal moments that are too large, or that the real one lacks, and can choose the wrong order."], "caution": "Some of these results are doubtful; see the notes after them.", "values": {"sites": {"Cs": {"Vzz_1e21_V_per_m2": -3.65, "asymmetry": 0.0, "Vzz_axis": "along c", "isotope": "133Cs", "quadrupole_coupling_size_MHz": 0.303, "highest_NQR_line_MHz": 0.065}, "Cd": {"Vzz_1e21_V_per_m2": 2.57, "asymmetry": 0.0}, "F": {"Vzz_1e21_V_per_m2": 11.4, "asymmetry": 0.48}}}, "structure": {"cell": {"a": 5.907, "c": 6.308}, "sites": [["Cs", "1a", 0, 0, 0], ["Cd", "2d", "1/3", "2/3", 0.5], ["F", "6k", 0.3908, 0, 0.3108]], "relaxed_in": "r²SCAN", "starting_structure": "a calculated one from the Alexandria database"}, "ground_state": {"method": "r²SCAN", "program": "dft", "energy_above_hull_meV_per_atom": 93, "magnetic_order": "ferromagnetic", "kind_of_order_is_decided_in_this_method": false}, "notes_on_the_results": {"notes": ["At Cd and F, a coarser mesh of k-points may change the gradient by up to a quarter, or by 0.04 × 10²¹ V/m² where it is small.", "The remaining notes are on the crystal's structure and ground state.", "The magnetic order is undecided, since a rougher run with opposed spins, which are slight within the atomic spheres, ended near or below parallel spins and wasn't followed up.", "The crystal's carriers and moments are those of holes in its anions' p bands. A functional without exact exchange spreads such holes too far, and so can a hybrid on the same symmetric structure. A real crystal would probably trap them, on single anions or in bonds between two, and not be a magnetic metal."]}, "run_times": {"this_property": ["r²SCAN single point with electric field gradients, 2 runs (9 atoms, spin-polarised): 31 s (1,210 k-points) and 50 s (2,548 k-points) on 16 vCPUs (Intel Xeon)."]}}